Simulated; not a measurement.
{"formula": "TiTaZn2", "space_group": "P4/mmm", "property": "magnetic moments under pressure", "method": {"name": "r²SCAN, from cells of slightly less and more volume with the shape and atoms relaxed, at 0 K", "program": "dft", "known_error": "In our tests of r²SCAN on three strongly magnetic metals, the net moment's fall with pressure was within 12% of the measured one in two of them, but three times too small in YFe₂, and in 29 crystals whose d ln m/d ln V was 1 or more, another meta-GGA found no magnetic order in half, and typically differed by a factor of two in the rest."}, "notes": ["The values leave out spin–orbit coupling.", "The remaining notes are on the crystal's structure and ground state.", "r²SCAN can give a metal moments that are too large, or that the real one lacks, and can choose the wrong order."], "caution": "The crystal's structure or ground state is in some doubt; see the notes after the results.", "values": {"log_moment_slope_with_log_volume": 1.0, "hydrostatic_bulk_modulus_GPa": 141}, "structure": {"cell": {"a": 2.821, "c": 7.81}, "sites": [["Ti", "1a", 0, 0, 0], ["Ta", "1b", 0, 0, 0.5], ["Zn", "2h", 0.5, 0.5, 0.2467]], "relaxed_in": "r²SCAN", "starting_structure": "a calculated one from the Alexandria database"}, "ground_state": {"method": "r²SCAN", "program": "dft", "energy_above_hull_meV_per_atom": 69, "magnetic_order": "ferromagnetic", "kind_of_order_is_decided_in_this_method": false}, "notes_on_the_results": {"notes": ["With 2% less and more volume (steps of 0.02 in ln V), and the shape and atoms relaxed, in the same magnetic order, the pressure changes by +2.94 and −2.69 GPa, which is a bulk modulus of 141 GPa. Each 1% of volume changes a by 0.30% and c by 0.40%.", "The integral of the spin density's size, which is 0.25 μB per atom, changes by −1.91% when squeezed and by +2.09% when stretched, so d ln m/d ln V is 1.00. The net moment changes by −0.015 and +0.016 μB per formula unit.", "The remaining notes are on the crystal's structure and ground state.", "The magnetic order is undecided, since the lowest states are too close to rank with confidence."]}, "run_times": {"this_property": ["r²SCAN relaxation in a fixed cell, 5 runs (4 atoms, 3,380 k-points, spin-polarised): from 10 s (1 step) to 17 s (3 steps) on 16 vCPUs (AMD EPYC), summing to 74 s."]}}